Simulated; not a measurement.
{"formula": "NpI3Br", "space_group": "Cmcm", "property": "band gap", "method": {"name": "HSE06, without phonons or spin–orbit coupling", "program": "dft", "known_error": "We have no test on such magnets, and in our tests on four magnetic dioxides of actinides HSE06 missed the measured gap by 0.3 eV on average."}, "notes": ["Whether the gap is direct is judged in the zone of the magnetic cell, which is twice as large as the crystal's primitive cell and folds its bands.", "HSE06 with spin–orbit coupling isn't set up here for magnets.", "Spin–orbit coupling, which is left out, splits a partly filled f shell, and may change this gap markedly.", "The remaining notes are on the crystal's structure and ground state.", "A partly filled 5f shell has several states in r²SCAN, and a calculation can end in one that is up to 0.1 eV per atom above the lowest, with another gap and another ranking of the magnetic orders.", "The ground state's moments on neptunium are the spins alone, without the orbital moments that spin–orbit coupling brings. The real moments on neptunium, and their order, may be quite different, or they may vanish.", "r²SCAN puts the filled 5f levels of neptunium too high and the empty ones too low, so the real gap may be much wider than r²SCAN's, as it was by 1.5 to 2 eV in our tests of three dioxides.", "r²SCAN+rVV10 can choose the wrong magnetic order, or give one to a crystal that really has none."], "caution": "The crystal's structure or ground state is in some doubt; see the notes after the results.", "structure": {"cell": {"a": 4.418, "b": 17.664, "c": 10.995}, "sites": [["Np", "4c", 0, 0.1182, 0.25], ["I", "4c", 0, 0.9541, 0.25], ["I", "8f", 0, 0.3822, 0.5561], ["Br", "4c", 0, 0.2681, 0.25]], "relaxed_in": "r²SCAN+rVV10", "starting_structure": "a calculated one from the Alexandria database"}, "values": {"band_gap_eV": 1.86, "gap_type": "indirect", "least_direct_gap_eV": 1.93, "band_gap_with_spin_orbit_eV": null}, "ground_state": {"method": "r²SCAN+rVV10", "program": "dft", "energy_above_hull_meV_per_atom": 94, "band_gap_eV": 0.97, "magnetic_order": "antiferromagnetic", "kind_of_order_is_decided_in_this_method": false}, "notes_on_the_results": {"notes": ["The remaining notes are on the crystal's structure and ground state.", "The magnetic order is undecided, since the states that were compared may fill their orbitals differently.", "An earlier run with moments ended about 13 meV per atom below the ground state that is given, in a state of the electrons that the final runs didn't find again. So the crystal's energy is probably too high by about that, and the differences between its magnetic orders are in doubt.", "In its magnetic order, a distortion strains the crystal by up to 0.9% and shifts atoms by up to 0.02 Å, which is averaged out in the structure that is given."]}, "run_times": {"this_property": ["HSE06 single point with band energies, 2 runs (20 atoms, 8 k-points, bands at 5 k-points, spin-polarised): 14 to 20 min each on 32 vCPUs (Intel Xeon).", "PBEsol+U single point, 2 runs (20 atoms, 4 k-points, spin-polarised): 38 to 54 s each on 4 vCPUs (Intel Xeon).", "PBEsol+U search for the lowest filling of the orbitals (20 atoms, 4 k-points, spin-polarised, light settings): 9.0 min on 4 vCPUs (Intel Xeon).", "Together these used 19 vCPU-hours."]}}